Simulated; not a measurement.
{"formula": "CoAl2F9", "space_group": "C2/m", "property": "Bader charges", "method": {"name": "r²SCAN+U (U = 2.3 eV on Co), with Bader's analysis of the density", "program": "our DFT code", "known_error": "In our tests on over 100 crystals, our DFT code's and VASP's mean charges of an element differed by 0.01 e in the median, and by about 0.3 e at most, in perchlorates, where our DFT code's match a calculation with all the electrons."}, "notes": ["Sites are numbered by element in the order of the structure's list, and are given only where an element's atoms differ by 0.05 e or more.", "A Bader charge is not an oxidation state: in a salt it's usually smaller, and in an alloy it also counts how the atoms share the space.", "Our own script averages the atoms' charges, and gives any maximum of the density on a bond between two like atoms of a non-metal or metalloid to those atoms.", "The remaining notes are on the crystal's structure and ground state.", "In our tests on five chlorides and bromides, the gap in r²SCAN with a U was up to 1.5 eV too narrow. We have tested no fluoride, whose gap may be several eV too narrow.", "r²SCAN+U can choose the wrong magnetic order, or give one to a crystal that really has none.", "With a U, an order of the d orbitals can distort a crystal far more than it really does."], "values": {"mean_charges_e": {"Co": 2.1, "Al": 2.66, "F": -0.82}, "charges_of_unlike_sites_e": {"F1": -0.89, "F2": -0.89, "F3": -0.8, "F4": -0.79}, "mean_basin_volumes_Å3": {"Co": 7.0, "Al": 3.0, "F": 14.2}}, "structure": {"cell": {"a": 8.994, "b": 5.151, "c": 6.393, "beta": 90.1}, "sites": [["Co", "2a", 0, 0, 0], ["Al", "4i", 0.3335, 0, 0.3411], ["F", "2d", 0, 0.5, 0.5], ["F", "4f", 0.25, 0.25, 0.5], ["F", "4i", 0.1752, 0, 0.1724], ["F", "8j", 0.083, 0.254, 0.822]], "relaxed_in": "r²SCAN+U (U = 2.3 eV on Co)", "starting_structure": "a calculated one, made by putting other elements into a structure from the Materials Project or the Crystallography Open Database and relaxing it with the learned potential PET-OMat"}, "ground_state": {"method": "r²SCAN+U", "program": "our DFT code", "energy_above_hull_meV_per_atom": 34, "magnetic_order": "antiferromagnetic"}, "notes_on_the_results": {"notes": ["The basins leave out 5% of the cell, where the density is under 0.001 electrons per bohr³.", "The remaining notes are on the crystal's structure and ground state.", "The crystal's structure is within 0.1 Å of space group P-3m1.", "The crystal's relaxation began in space group P-3m1 with 12 atoms in the primitive cell, and didn't keep that symmetry."]}, "run_times": {"this_property": ["Our DFT code, r²SCAN+U single point with Bader charges (24 atoms, 120 k-points, spin-polarised): 40 s on 16 vCPUs (AMD EPYC)."]}}